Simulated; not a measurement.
{"formula": "Ba3(PSe4)(PO4)", "space_group": "P-1", "property": "infrared spectrum", "method": {"name": "r²SCAN, from the harmonic vibrations at Γ and the Born charges", "program": "dft", "known_error": "In our tests of r²SCAN on 200 measured infrared and Raman lines of 41 crystals, half of the frequencies were within 1.6% and nine in ten within 7%, soft ones worst, but no intensity was compared with a measurement."}, "notes": ["By symmetry, the optical modes are 39Ag, seen in Raman spectra alone; and 36Au, seen in infrared spectra alone.", "The lines are at their harmonic, transverse frequencies. Stability away from Γ wasn't calculated. Only some are described one by one, mostly the strongest. Intensities are areas, averaged over directions and for a mole of the formula as it's written. A relative one has the largest as 100, and is null where symmetry forbids the line. Only the main shares of the kinetic energy are given. A line with no motion named may still stretch bonds.", "The remaining notes are on the crystal's structure and ground state.", "The gap in r²SCAN is typically 20 to 30% too narrow, by our tests."], "caution": "Some of these results are doubtful; see the notes after them.", "values": {"infrared_active_lines": 36, "strongest_line_cm-1": 1061, "its_intensity_km_per_mol": 1219, "total_intensity_km_per_mol": 5843, "highest_polar_longitudinal_frequency_cm-1": 1083, "lines": [{"frequency_cm-1": 29, "symmetry": "Ag", "relative_intensity": null, "raman_active": true, "kinetic_energy": "Se 52%, Ba 47%"}, {"frequency_cm-1": 164, "symmetry": "Au", "relative_intensity": 18, "raman_active": false, "kinetic_energy": "O 55%, Ba 24%"}, {"frequency_cm-1": 222, "symmetry": "Au", "relative_intensity": 17, "raman_active": false, "kinetic_energy": "O 75%"}, {"frequency_cm-1": 432, "symmetry": "Au", "relative_intensity": 30, "raman_active": false, "kinetic_energy": "P 83%, Se 17%", "motion": "stretches P–Se antisymmetrically"}, {"frequency_cm-1": 438, "symmetry": "Au", "relative_intensity": 14, "raman_active": false, "kinetic_energy": "P 65%, O 21%", "motion": "stretches P–Se antisymmetrically"}, {"frequency_cm-1": 552, "symmetry": "Au", "relative_intensity": 14, "raman_active": false, "kinetic_energy": "O 75%, P 24%", "motion": "bends PO₄ groups"}, {"frequency_cm-1": 579, "symmetry": "Au", "relative_intensity": 17, "raman_active": false, "kinetic_energy": "O 77%, P 22%", "motion": "bends PO₄ groups"}, {"frequency_cm-1": 987, "symmetry": "Au", "relative_intensity": 82, "raman_active": false, "kinetic_energy": "O 55%, P 44%", "motion": "stretches P–O antisymmetrically"}, {"frequency_cm-1": 999, "symmetry": "Au", "relative_intensity": 74, "raman_active": false, "kinetic_energy": "O 58%, P 42%", "motion": "stretches P–O antisymmetrically"}, {"frequency_cm-1": 1061, "symmetry": "Au", "relative_intensity": 100, "raman_active": false, "kinetic_energy": "O 55%, P 45%", "motion": "stretches P–O antisymmetrically"}], "all_absorbing_lines_cm-1": [34, 41, 51, 59, 68, 71, 75, 78, 89, 90, 101, 106, 116, 121, 130, 146, 154, 155, 162, 164, 183, 198, 222, 238, 406, 432, 438, 443, 450, 542, 552, 579, 922, 987, 999, 1061], "their_relative_intensities": [3, 2, 0, 1, 3, 5, 1, 3, 7, 4, 0, 3, 5, 5, 4, 10, 0, 1, 1, 18, 12, 3, 17, 0, 3, 30, 14, 11, 9, 13, 14, 17, 1, 82, 74, 100]}, "structure": {"cell": {"a": 6.839, "b": 7.162, "c": 12.752, "alpha": 82.31, "beta": 78.7, "gamma": 80.82}, "sites": [["Ba", "2i", 0.0406, 0.1849, 0.351], ["Ba", "2i", 0.2914, 0.729, 0.1129], ["Ba", "2i", 0.3534, 0.3171, 0.623], ["P", "2i", 0.1395, 0.6951, 0.3859], ["P", "2i", 0.3939, 0.8032, 0.8077], ["O", "2i", 0.0474, 0.1729, 0.5624], ["O", "2i", 0.0697, 0.5594, 0.321], ["O", "2i", 0.2542, 0.5946, 0.4745], ["O", "2i", 0.2799, 0.8202, 0.3055], ["Se", "2i", 0.1996, 0.0564, 0.8663], ["Se", "2i", 0.2461, 0.5466, 0.8578], ["Se", "2i", 0.3418, 0.2337, 0.1119], ["Se", "2i", 0.466, 0.837, 0.6306]], "relaxed_in": "r²SCAN", "starting_structure": "a calculated one from the Materials Project"}, "ground_state": {"method": "r²SCAN", "program": "dft", "energy_above_hull_meV_per_atom": 0, "magnetic_order": "none"}, "notes_on_the_results": {"notes": ["The second strongest line, at 987 cm⁻¹, is 82% as strong as the strongest, so a small error could make them change places.", "The Born charges, as means over directions and each element's atoms, are 2.79 for Ba, 2.95 for P, −2.02 for O and −1.54 for Se."]}, "run_times": {"this_property": ["r²SCAN DFPT Γ-point phonons, permittivity and Born charges with their ground state (26 atoms, 32 k-points, 192-point k-mesh for the field's response in a reduced basis): 1.9 h on 16 vCPUs (AMD EPYC)."]}}